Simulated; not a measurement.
{"formula": "Ge2TeI2", "space_group": "R-3m", "property": "spin–orbit splittings at the band edges", "method": {"name": "r²SCAN with spin–orbit coupling", "program": "dft", "known_error": "In our tests on 11 semiconductors with no atom heavier than tellurium, r²SCAN's split-off energies were typically 5% under the measured ones (in Carrier and Wei, arXiv:cond-mat/0403409), while its gaps are usually too narrow, and its spin splittings have had only one test against measurement (Sakano et al., arXiv:1205.3005)."}, "notes": ["The bands, and so the gap, were made self-consistent with spin–orbit coupling, with no atom moved.", "The crystal has an inversion, which with time reversal keeps every level twofold, so no band's spins are split.", "The remaining notes are on the crystal's structure and ground state.", "The gap in r²SCAN+rVV10 is typically 20 to 30% too narrow, by our tests.", "With spin–orbit coupling a gap in r²SCAN+rVV10 is usually too narrow, so it needn't be nearer the real one than the gap without."], "caution": "The crystal's structure or ground state is in some doubt; see the notes after the results.", "structure": {"cell": {"a": 4.211, "c": 30.978}, "sites": [["Ge", "6c", 0, 0, 0.3885], ["Te", "3a", 0, 0, 0], ["I", "6c", 0, 0, 0.2211]], "relaxed_in": "r²SCAN+rVV10", "starting_structure": "a calculated one from the Alexandria database"}, "values": {"r²SCAN_gap_without_the_coupling_eV": 1.28, "r²SCAN_gap_with_the_coupling_eV": 1.07, "valence_top_at": "Γ", "conduction_bottom_at": "Γ", "valence_spin_splitting_meV": 0, "valence_spin_splitting_coefficient_α_eV_Å": 0, "conduction_split_off_energy_eV": 0.27, "conduction_spin_splitting_meV": 0, "conduction_spin_splitting_coefficient_α_eV_Å": 0}, "ground_state": {"method": "r²SCAN+rVV10", "program": "dft", "energy_above_hull_meV_per_atom": 34, "magnetic_order": "none"}, "notes_on_the_results": {"notes": ["Without the coupling, the conduction edge at Γ has three levels within 122 meV. With it, the second pair of levels there lies 254 meV higher than the first, and the third 314 meV higher. That fits one threefold level which the crystal field has split, with a split-off energy of 269 meV, though the levels' orbitals weren't examined.", "Without the coupling, the valence edge isn't a threefold level that lies clear of the other bands, so it gets no split-off energy.", "The remaining notes are on the crystal's structure and ground state.", "The crystal's relaxation moved far from the starting structure.", "The crystal's relaxation began in space group C2/m with 5 atoms in the primitive cell, and ended within 0.03 Å of the higher symmetry of space group R-3m."]}, "run_times": {"this_property": ["r²SCAN single point, 2 runs (5 atoms): 6 s (64 k-points) and 16 s (243 k-points) on 4 vCPUs (Intel Xeon).", "r²SCAN single point with band energies, 2 runs (5 atoms, 64 k-points): 10 s (bands at 28 k-points) and 19 s (bands at 136 k-points) on 4 vCPUs (Intel Xeon).", "r²SCAN+SOC single point with band energies (5 atoms, 64 k-points, with a search for the band edges over many further k-points): 8 s on 16 vCPUs (Intel Xeon).", "Together these used 5.5 vCPU-minutes."]}}